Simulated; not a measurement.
{"formula": "MgIn12Bi3", "space_group": "P4/mmm", "property": "optical response and colour of a metal", "method": {"name": "r²SCAN", "program": "dft", "known_error": "In our tests on 21 metals, its reflectance near 633 nm missed the measured one by 4 percentage points in the median, but by 19 to 28 in copper, TiN and AuAl₂, and in an earlier test by 38 in VN."}, "notes": ["The spectrum is that of independent particles, without local fields or spin–orbit coupling. The free electrons' damping isn't calculated, but taken as 0.1 eV. The transitions between bands are smeared by 0.1 eV, and their lifetimes, which would smooth peaks and dips, are left out.", "A reflectance is a flat surface's at normal incidence, and the colour is that of its mirror reflection in daylight. They and ε are means over polarisations. The film is free-standing and has that mean ε, and the sunlight is AM1.5G. The sphere is far smaller than the wavelength, and a value for a range is a mean over photon energy.", "The lowest plasmon is taken as the first energy at which ε₁ rises through zero with an ε₂ under 2, or under 5 if that zero is sharp. The strongest peak of energy loss can lie far higher. Over 8 eV ε₁ often grazes zero, so the plasmon can be many eV wide, and another zero could have counted. Its energy hasn't been tested against measurement."], "structure": {"cell": {"a": 4.967, "c": 17.803}, "sites": [["Mg", "1a", 0, 0, 0], ["In", "1c", 0.5, 0.5, 0], ["In", "1d", 0.5, 0.5, 0.5], ["In", "2h", 0.5, 0.5, 0.2474], ["In", "4i", 0, 0.5, 0.1166], ["In", "4i", 0, 0.5, 0.3719], ["Bi", "1b", 0, 0, 0.5], ["Bi", "2g", 0, 0, 0.2394]], "relaxed_in": "r²SCAN", "starting_structure": "a calculated one from the Alexandria database"}, "values": {"unscreened_plasma_energy_of_free_electrons_eV": 5.75, "least_unscreened_plasma_energy_over_polarisations_eV": 5.56, "polarisation_of_plasmon_and_onset": "none, as they are those of the mean ε", "lowest_plasmon_eV": 11.16, "interband_onset_eV": null, "reflectance_percent": {"450 nm": 82, "550 nm": 82, "633 nm": 82, "650 nm": 83}, "permittivity_at_633_nm": {"ε1": -30, "ε2": 21}, "interband_ε2": {"0.5 eV": 244, "0.75 eV": 139, "1 eV": 82, "1.25 eV": 56, "1.5 eV": 34, "2 eV": 21, "3 eV": 8.8, "5 eV": 1.5}, "plasmonic_quality_−ε1/ε2_at_633_nm": 1.4, "colour_CIELAB": {"L*": 92, "a*": 0, "b*": 0, "C*": 0}, "sunlight_absorbed_by_an_opaque_piece_percent": 15, "daylight_through_a_10_nm_film_percent": 14, "width_of_hyperbolic_range_eV": 0.0, "absorption_of_a_small_sphere_in_water_um2_per_um3": {"400 to 700 nm": 6.4, "700 to 1350 nm": 1.3}, "mean_interband_ε2_from_800_to_2500_nm": 100}, "ground_state": {"method": "r²SCAN", "program": "dft", "energy_above_hull_meV_per_atom": 95, "magnetic_order": "none"}, "notes_on_the_results": {"notes": ["The free electrons' plasma energy is 5.75 eV (5.6 across c and 6.1 along c). With the transitions between bands, the lowest plasmon lies at 11.16 eV, where the mean ε₁ rises through zero and ε₂, with the free electrons' part, is 0.16.", "The mean ε₂ of the transitions between bands is already over 1 at 0.3 eV, the lowest energy that is looked at, so no onset is given. A clear window, in which it stays under 1 just above the plasmon, is looked for only where the plasmon lies under 5 eV.", "The absorption of a small sphere of it in water has no strong, clear peak between 0.5 and 5 eV, but rises to 76 μm² per μm³ by 5 eV. The sphere's plasmon needs ε₁ near −3.5 and a small ε₂."]}, "run_times": {"this_property": ["r²SCAN single point with independent-particle optics (16 atoms, 144 k-points, 227 bands, k·p interpolation between the k-points): 4.3 min on 4 vCPUs (AMD EPYC)."]}}